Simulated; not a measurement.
{"formula": "BiNiO3", "space_group": "P2_1/m", "property": "band gap and magnetic moments under pressure", "method": {"name": "r²SCAN+U (U = 2.4 eV on Ni), from cells of slightly less and more volume with the shape and atoms relaxed, at 0 K", "program": "dft", "known_error": "In our tests of r²SCAN on nine mostly stiff crystals without moments, the gap's dE/d ln V was on average 1.0 eV from the measured one and its dE/dP 7 meV per GPa, though a soft crystal's error per GPa can be many times that, and those tests say nothing of a magnet's slopes."}, "notes": ["The slopes leave out spin–orbit coupling, which can change them.", "The remaining notes are on the crystal's structure and ground state.", "In our tests on oxides of divalent Mn or Ni, the gap in r²SCAN with a U was mostly too narrow, by up to 1.8 eV.", "r²SCAN+U can choose the wrong magnetic order, or give one to a crystal that really has none."], "caution": "Some of these results are doubtful; see the notes after them.", "structure": {"cell": {"a": 5.318, "b": 7.748, "c": 5.621, "beta": 90.49}, "sites": [["Bi", "2e", 0.0173, 0.25, 0.449], ["Bi", "2e", 0.4704, 0.25, 0.9333], ["Ni", "2a", 0, 0, 0], ["Ni", "2d", 0.5, 0, 0.5], ["O", "2e", 0.6121, 0.25, 0.5728], ["O", "2e", 0.8515, 0.25, 0.0304], ["O", "4f", 0.199, 0.0685, 0.7061], ["O", "4f", 0.3207, 0.0668, 0.1816]], "relaxed_in": "r²SCAN+U (U = 2.4 eV on Ni)", "starting_structure": "a calculated one from the Materials Project"}, "values": {"gap_slope_with_pressure_meV_per_GPa": -0.8, "gap_slope_with_log_volume_eV": 0.13, "least_direct_gap_slope_with_log_volume_eV": 0.12, "log_moment_slope_with_log_volume": 0.13, "hydrostatic_bulk_modulus_GPa": 149}, "ground_state": {"method": "r²SCAN+U", "program": "dft", "energy_above_hull_meV_per_atom": 33, "band_gap_eV": 0.81, "band_gap_with_spin_orbit_eV": 0.81, "magnetic_order": "antiferromagnetic"}, "notes_on_the_results": {"notes": ["With 2% less and more volume (steps of 0.02 in ln V), and the shape and atoms relaxed, in the same magnetic order, the pressure changes by +3.16 and −2.80 GPa, which is a bulk modulus of 149 GPa. Each 1% of volume changes a by 0.28%, b by 0.58% and c by 0.14%, and the angles too.", "The r²SCAN+U gap changes by −1 meV when squeezed and by +4 meV when stretched, so dE/d ln V is 0.13 eV and dE/dP is −0.8 meV per GPa. The two sides differ, so that slope is rough.", "The least direct gap changes by −1 meV when squeezed and by +4 meV when stretched, so its dE/d ln V is 0.12 eV and its dE/dP is −0.8 meV per GPa. The two sides differ, so that slope is rough.", "The integral of the spin density's size, which is 0.38 μB per atom, changes by −0.28% when squeezed and by +0.25% when stretched, so d ln m/d ln V is 0.13.", "Its elastic constants didn't settle whether the structure is mechanically stable, and these results are for it with its symmetry kept.", "A slope of under 1 eV in the volume is within the method's error, so even its sign is unsure."]}, "run_times": {"this_property": ["r²SCAN+U relaxation in a fixed cell, 9 runs (20 atoms, 168 k-points, spin-polarised): from 68 s (4 steps) to 2.0 min (7 steps) on 16 vCPUs (AMD EPYC), summing to 13 min.", "r²SCAN+U single point with band energies, 3 runs (20 atoms, 168 k-points, spin-polarised): from 35 s (bands at 105 k-points) to 41 s (bands at 104 k-points) on 16 vCPUs (AMD EPYC), summing to 1.9 min.", "Together these used 4.1 vCPU-hours."]}}